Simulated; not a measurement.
{"formula": "Ta5W4Cu", "space_group": "P4/mmm", "property": "electric field gradients and quadrupole couplings", "method": {"name": "r²SCAN", "program": "dft", "known_error": "In our tests on 74 crystals, 83 quadrupole couplings of various elements lay typically 10% from the measured ones, and within 25% four times in five, though small ones can be far off."}, "notes": ["The gradients are for atoms at rest. Vzz is the tensor's principal value of largest size. A coupling is the size of eQVzz/h, for the isotope's tabulated quadrupole moment Q (Stone, IAEA, INDC(NDS)-0833, 2021). A site's number counts its element's sites in the structure's order.", "Spin–orbit coupling is left out, which can move the gradients at and beside Ta and W. In our tests it moved some heavy elements' by next to nothing, and Bi's in Bi₂Se₃ by over half.", "We haven't compared a gradient at W1 and W2 with measurement, so the known error doesn't cover it."], "values": {"sites": {"Ta1": {"Vzz_1e21_V_per_m2": 0.89, "asymmetry": 0.0, "isotope": "181Ta", "quadrupole_coupling_size_MHz": 68.1, "highest_NQR_line_MHz": 14.6}, "Ta2": {"Vzz_1e21_V_per_m2": -1.09, "asymmetry": 0.0, "isotope": "181Ta", "quadrupole_coupling_size_MHz": 83.4, "highest_NQR_line_MHz": 17.9}, "Ta3": {"Vzz_1e21_V_per_m2": 9.95, "asymmetry": 0.0, "isotope": "181Ta", "quadrupole_coupling_size_MHz": 762, "highest_NQR_line_MHz": 163}, "W1": {"Vzz_1e21_V_per_m2": -1.17, "asymmetry": 0.0}, "W2": {"Vzz_1e21_V_per_m2": 4.83, "asymmetry": 0.0}, "Cu": {"Vzz_1e21_V_per_m2": -1.27, "asymmetry": 0.0, "Vzz_axis": "along c (towards a neighbouring W)", "isotope": "63Cu", "quadrupole_coupling_size_MHz": 6.75, "highest_NQR_line_MHz": 3.37}}}, "structure": {"cell": {"a": 3.236, "c": 15.735}, "sites": [["Ta", "1a", 0, 0, 0], ["Ta", "2g", 0, 0, 0.2052], ["Ta", "2g", 0, 0, 0.4053], ["W", "2h", 0.5, 0.5, 0.1019], ["W", "2h", 0.5, 0.5, 0.3078], ["Cu", "1d", 0.5, 0.5, 0.5]], "relaxed_in": "r²SCAN", "starting_structure": "a calculated one from the Alexandria database"}, "ground_state": {"method": "r²SCAN", "program": "dft", "energy_above_hull_meV_per_atom": 51, "magnetic_order": "none"}, "notes_on_the_results": {"notes": ["By Löwdin's projections, Cu's d orbitals hold 9.59 electrons, and dxy + dx²−y² − (dxz + dyz)/2 − dz² is 0.00, with z along the axis of Vzz. These counts move charge from anions to cations, so they compare only between sites with like neighbours, and to about 0.03 electron. A positive imbalance makes Vzz more positive, but uneven p orbitals, which aren't counted, often outweigh it.", "At Ta1, Ta2, Ta3, W1 and W2, a coarser mesh of k-points may change the gradient by up to a quarter, or by 0.04 × 10²¹ V/m² where it is small."]}, "run_times": {"this_property": ["r²SCAN single point with electric field gradients (10 atoms, 2,400 k-points): 17 s on 16 vCPUs (AMD EPYC).", "r²SCAN single point with electric field gradients (10 atoms, 1,176 k-points): 39 s on 4 vCPUs (AMD EPYC).", "r²SCAN single point (10 atoms, 512 k-points): 31 s on 4 vCPUs (Intel Xeon).", "Together these used 9.2 vCPU-minutes."]}}